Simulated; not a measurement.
{"formula": "RhSbP", "space_group": "P2_1/c", "property": "point defect", "of": {"defect": "O on P's site"}, "method": {"name": "HSE06 supercell at one k-point, with the atoms held where r²SCAN left them after a search in PBEsol, and corrected for its size", "program": "VASP 6.6.1, with our DFT code for the band gap and the permittivities, and pydefect 0.10.1 for the correction"}, "notes": ["Charges from +1 to −1 were calculated, in a supercell of 72 atoms whose images lie 11.5 Å apart. There, at one mean-value k-point, away from Γ, VASP relaxed twelve defect structures with PBEsol, and then, with r²SCAN, the best at each charge that the defect held. A relaxation stops, often at its first step in the second functional, once it is predicted to gain under 4 meV more in the first or 8 meV in the second, and that gain is counted. One that runs out of steps may have up to 50 meV left. The size correction (after Kumagai and Oba) uses a static permittivity of 30 to 32 by axis.", "Only the nearest neighbours are listed, so longer bonds may be left out."], "caution": "Some of these results are doubtful; see the notes after them.", "values": {"host_band_gap_eV": 0.73, "stable_charges": [1, 0, -1], "transition_levels": [{"charges": "+1/0", "above_valence_band_eV": 0.27, "below_conduction_band_eV": 0.46}, {"charges": "0/-1", "above_valence_band_eV": 0.3, "below_conduction_band_eV": 0.43}]}, "structure": {"cell": {"a": 6.239, "b": 6.199, "c": 6.256, "beta": 113.52}, "sites": [["Rh", "4e", 0.2058, 0.0158, 0.2032], ["Sb", "4e", 0.3421, 0.6237, 0.1402], ["P", "4e", 0.1488, 0.1364, 0.8273]], "relaxed_in": "r²SCAN", "starting_structure": "a calculated one from the Alexandria database"}, "ground_state": {"method": "r²SCAN", "program": "our DFT code", "energy_above_hull_meV_per_atom": 0, "magnetic_order": "none"}, "notes_on_the_results": {"notes": ["VASP then ran HSE06 on three of the defect's structures and on the perfect cell, with the atoms held. Those are the states that were stable in r²SCAN or might become so, and the hybrid hasn't tested any other charge. The valence-band top is the perfect cell's highest level, moved by r²SCAN's step from its k-point to the true top, and the gap of 0.7 eV is HSE06's by our DFT code. These values leave out spin–orbit coupling, which narrows the ground state's gap by 0.04 eV.", "As the Fermi level rises through the gap, the defect's charge goes from +1 to 0, then −1. (+1/0) lies 0.27 eV above the valence-band top and 0.46 eV below the conduction-band bottom. (0/−1) lies 0.30 eV above the valence-band top and 0.43 eV below the conduction-band bottom.", "Counting from the valence-band top, the study from r²SCAN's energies, in the same gap, has (+1/0) at 0.43 eV; (0/−1) at 0.44 eV.", "At a charge of +1, it has 1 Sb at 2.12 Å and 2 Rh at 2.19 to 2.36 Å, where P had 3 Rh at 2.35 Å and 1 Sb at 2.56 Å (of which 1 Rh is now 2.64 Å away), and lies 0.3 Å off the site. At a charge of 0, with one unpaired electron and 68% of the atoms' spin on two Rh, one O and one P, it has 1 Sb at 2.09 Å and 2 Rh at 2.30 to 2.40 Å, where P had 3 Rh at 2.35 Å and 1 Sb at 2.56 Å (of which 1 Rh is now 2.67 Å away), and lies 0.3 Å off the site. At a charge of −1, it has 1 Sb at 2.02 Å and 1 Rh at 2.34 Å, where P had 3 Rh at 2.35 Å and 1 Sb at 2.56 Å (of which 2 Rh are now 2.68 Å away), and lies 0.3 Å off the site.", "The charge 0 is stable by only 0.01 eV, which is within this method's error, so it may not be stable at all.", "The remaining notes are on the crystal's structure and ground state.", "Without spin–orbit coupling, a narrow gap in r²SCAN of a compound of Sb, Te, Hg or Tl can be too wide as well as too narrow."], "on_the_method": {"known_error": "Twenty donors' levels were 0.13 eV from measured ones on average, but the eight deeper than 0.1 eV were 0.3 off and the worst 1.2."}}, "run_times": {"this_property": ["Our DFT code, r²SCAN single point (12 atoms, 48 k-points): 12 s on 4 vCPUs (AMD EPYC).", "Our DFT code, HSE06 single point with band energies (12 atoms, 72 k-points, bands at 8 k-points): 3.5 min on 16 vCPUs (AMD EPYC).", "Our DFT code, r²SCAN single point with band energies (12 atoms, 96 k-points, bands at 4 k-points): 10 s on 4 vCPUs (AMD EPYC).", "Our DFT code, r²SCAN DFPT Γ-point phonons, permittivity and Born charges with their ground state (12 atoms, 180 k-points, 900-point k-mesh for the density and further k-points of its own for the field's response): 3.4 min on 16 vCPUs (AMD EPYC).", "pydefect, finite-size charge corrections, 14 runs: 2 to 3 s each on 4 vCPUs (AMD EPYC), summing to 31 s.", "Its runs, timed or not, include those on the perfect crystal, and the semilocal search for the defect's structures."]}}